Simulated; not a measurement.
{"reaction": "AlH3(NEtMe2) + H2O → AlH2(OH)(NEtMe2) + H2", "what": "Exchange of H in (ethyldimethylamine)trihydridoaluminium (DMEAA) with H2O, in the gas", "ligands": {"NEtMe2": "ethyldimethylamine", "OH": "hydroxo"}, "about": "Each species is calculated as one uncharged molecule in vacuum, in its lowest form found, whatever its form in a real solid, liquid or vapour. Molecules are chosen to fill series, and some have never been made.", "series": ["Exchange of H in AlH3(NEtMe2) with a co-reactant, in the gas"], "method": {"program": "The DFT code, in Gaussian basis sets, with all electrons and scalar relativity (X2C).", "structures": "Shapes, conformers and spins were searched with the learned potential OrbMol-v2. The lowest few of each spin were then relaxed in PBE0-D3(BJ), which also gave the harmonic vibrations. That used x2c-TZVPPall on C and H, and the energies' basis on other atoms.", "energies": "Single points on those structures, each with a search for lower electronic states, in x2c-TZVPPall (quadruple zeta from K on) with added diffuse functions, and with no counterpoise correction. Open shells are unrestricted, and so is a singlet where that lowers it. Each species has the spin that is lowest in ωB97M-V, which is the main method. ωB97M(2) is a double hybrid.", "CCSD(T)": "On restricted Hartree–Fock orbitals, in x2c-TZVPPall, plus MP2's change on going to x2c-QZVPPall with added diffuse functions. Hf to Hg instead have cc-pwCVTZ-PP and cc-pwCVQZ-PP, with core potentials. The valence is correlated, with any shells just under it, and the rest is frozen. It isn't extrapolated to a complete basis.", "thermal_terms": "An ideal gas at 1 bar, of rigid rotors with PBE0-D3(BJ)'s unscaled harmonic vibrations. The entropy of modes under about 100 cm⁻¹ is damped by Grimme's formula. Only one conformer counts, so entropies and free energies of floppy molecules are rough. All the methods share these terms, and the spin–orbit shift.", "charges_and_bond_orders": "Intrinsic charges and spin populations come from the DFT code's own form of intrinsic atomic orbitals, and bond orders are Wiberg–Mayer indices in similar orbitals.", "spin_orbit_coupling": "Only degenerate radicals' first-order lowering is counted, from their PBE0 orbitals, or for a free atom from the DFT code's built-in PBE atom."}, "check_against_measurements": "This reaction counts as unchecked, as the check had too few cases like it. On 30 measured exchange enthalpies (nearly all the mean, per ligand, of replacing all of a centre's halides, methyls or hydrides with HF or water), ωB97M-V is off by a mean of 5 kJ/mol (11%), and passes the marks that were set beforehand.", "check_of_the_search": "Of 139 random reactions that were searched again, with 2.5 times the effort and other random starts, 0 of 263 species and 2 of 32 saddles came out over 4 kJ/mol lower. The largest fall in a barrier was 41 kJ/mol (13%). The reaction enthalpies moved by a mean of 0.1 kJ/mol (0.04%). That leaves out 1 whose repeat hadn't ended.", "products_less_reactants": {"enthalpy_at_298_K_kJ_per_mol": {"ωB97M-V": -120.3, "PBE0-D3(BJ)": -112.1, "r²SCAN-D4": -126.4, "ωB97M(2)": -119.7, "CCSD(T)": -123.2}, "agreement": "The 5 values agree on its sign. They span 14 kJ/mol, or 12% of ωB97M-V's.", "its_parts_kJ_per_mol": {"ωB97M-V electronic energy": -111.3, "spin–orbit shift": 0.0, "PBE0-D3(BJ) zero-point energy": -11.5, "heating to 298 K": 2.4}, "PBE0-D3(BJ)_entropy_at_298_K_J_per_mol_K": -30, "ωB97M-V_Gibbs_energy_at_1_bar_kJ_per_mol": {"298 K": -111, "500 K": -105, "700 K": -101}, "D3(BJ)_dispersion's_part_of_PBE0's_value_kJ_per_mol": -2.7}, "barrier": {"path": "One step, in the reactant's spin, in which one molecule of the co-reactant binds to the centre, and passes a hydrogen to the leaving ligand's donor atom. No other mechanism was searched, and one may be faster. Any complex of the two reactants isn't calculated here. Where a Lewis acid meets a base such as NH3 or H2O, the barrier from their complex can be higher by 100 kJ/mol or more.", "search": "It's the lowest found in 32 tries with the learned potential OrbMol-v2, refined in PBE0-D3(BJ). Only the potential's own saddle, which lies close by, was followed downhill to both sides.", "check_against_measurements": "This kind of step is unchecked, as the check had no such case. A check on 9 measured activation energies (of β-hydride elimination from alkyls of B, Al and Ga, and of the decay of SiH4, Si2H6 and GeH4) missed its marks, as only 5 gave a saddle in PBE0. With ωB97M-V added for such saddles, 9 of the same cases give one, and ωB97M-V is off by a mean of 10 kJ/mol (6.3%), and most on Si2H6, whose saddle lies under its products. Its changes between like molecules are 83% off, and too few are clear for a verdict.", "from_the_separate_reactants_to_the_saddle_without_tunnelling": {"enthalpy_at_298_K_kJ_per_mol": {"ωB97M-V": 32.1, "PBE0-D3(BJ)": 24.1, "r²SCAN-D4": 14.4, "ωB97M(2)": 36.8, "CCSD(T)": 37.1}, "agreement": "The 5 values agree on its sign. They span 23 kJ/mol, or 71% of ωB97M-V's.", "its_parts_kJ_per_mol": {"ωB97M-V electronic energy": 38.0, "spin–orbit shift": 0.0, "PBE0-D3(BJ) zero-point energy": -0.4, "heating to 298 K": -5.6}, "PBE0-D3(BJ)_entropy_at_298_K_J_per_mol_K": -156, "ωB97M-V_Gibbs_energy_at_1_bar_kJ_per_mol": {"298 K": 78, "500 K": 110, "700 K": 142}, "D3(BJ)_dispersion's_part_of_PBE0's_value_kJ_per_mol": -5.9}, "saddle_in_PBE0-D3(BJ)": {"imaginary_wavenumber_cm⁻¹": 1085, "breaking": [{"bond": "O–H", "length_Å": 1.249, "order": 0.36}, {"bond": "Al–H", "length_Å": 1.882, "order": 0.32}], "forming": [{"bond": "H–H", "length_Å": 1.008, "order": 0.42}, {"bond": "Al–O", "length_Å": 1.914, "order": 0.4}], "moving_hydrogen's_intrinsic_charge_e": 0.26, "centre's_intrinsic_charge_e": 0.78, "atoms_Å": "Al 0.000 0.000 0.000; H -0.342 -1.008 -1.553; H -0.112 1.584 -0.146; H 0.560 -0.799 1.274; C 4.224 0.983 -0.325; C 2.765 0.793 0.046; N 1.945 0.006 -0.899; C 2.437 -1.365 -1.026; C 1.873 0.646 -2.212; H 4.707 1.577 0.452; H 4.347 1.519 -1.267; H 4.763 0.038 -0.393; H 2.684 0.293 1.013; H 2.272 1.762 0.146; H 2.482 -1.823 -0.038; H 1.741 -1.934 -1.643; H 3.426 -1.400 -1.491; H 1.171 0.093 -2.836; H 2.847 0.664 -2.708; H 1.504 1.665 -2.093; O -1.829 -0.564 -0.024; H -1.186 -1.001 -1.001; H -2.057 -1.253 0.604"}}, "rates": {"method": "Transition-state theory for this one path, with no tunnelling or recrossing, for a free precursor molecule in 100 Pa of the co-reactant. It's capped where the step or its reverse would outrun the collisions of hard spheres 5 Å across. Where the two bind by over about 90 kJ/mol, most of the precursor can be held as their complex, and reacts more slowly than this. It's the forward rate alone, in the high-pressure limit, so a small molecule at a reactor's pressure can be far slower, and a surface far faster. The rates aren't checked against measurements, and an error of 10 kJ/mol changes one 8-fold at 300 °C. The methods share their entropies, whose error can be tenfold too, and isn't in the spread.", "200 °C": {"log10_of_the_rate_per_s": {"ωB97M-V": -1.7, "PBE0-D3(BJ)": -0.8, "r²SCAN-D4": 0.2, "ωB97M(2)": -2.2, "CCSD(T)": -2.3}, "spread_across_methods_in_powers_of_ten": 2.5, "in_ωB97M-V": {"set_by": "the saddle", "ΔH_kJ_per_mol": 32, "log10_of_the_prefactor_of_exp(−ΔH/RT)_per_s": 1.8}}, "300 °C": {"log10_of_the_rate_per_s": {"ωB97M-V": -1.0, "PBE0-D3(BJ)": -0.3, "r²SCAN-D4": 0.6, "ωB97M(2)": -1.5, "CCSD(T)": -1.5}, "spread_across_methods_in_powers_of_ten": 2.1, "in_ωB97M-V": {"set_by": "the saddle", "ΔH_kJ_per_mol": 32, "log10_of_the_prefactor_of_exp(−ΔH/RT)_per_s": 1.9}}, "400 °C": {"log10_of_the_rate_per_s": {"ωB97M-V": -0.5, "PBE0-D3(BJ)": 0.1, "r²SCAN-D4": 0.8, "ωB97M(2)": -0.9, "CCSD(T)": -0.9}, "spread_across_methods_in_powers_of_ten": 1.8, "in_ωB97M-V": {"set_by": "the saddle", "ΔH_kJ_per_mol": 33, "log10_of_the_prefactor_of_exp(−ΔH/RT)_per_s": 2.0}}}, "species": [{"species": "AlH3(NEtMe2)", "name": "(ethyldimethylamine)trihydridoaluminium (DMEAA)", "formula": "C4H14AlN", "spin": "singlet", "starts_relaxed": {"by the learned potential": 40, "by DFT, until clearly higher": 2}, "in_PBE0-D3(BJ)": {"bonds_to_the_centre": [{"ligand": "H", "count": 3, "distances_Å": {"Al–H": 1.605}, "bond_order": 0.91, "relaxed_force_constant_N_per_m": 190, "ligand's_intrinsic_charge_e": -0.26}, {"ligand": "NEtMe2", "count": 1, "distances_Å": {"Al–N": 2.06}, "bond_order": 0.42, "relaxed_force_constant_N_per_m": 115, "ligand's_intrinsic_charge_e": 0.28}], "angles_degrees": {"H–Al–H": [116, 117], "H–Al–N": [99, 104]}, "centre's_charge_e": {"intrinsic": 0.5, "Bader": 2.27}, "dipole_moment_D": 5.17, "highest_filled_level_eV": -7.27, "orbital_gap_eV": 6.86, "zero_point_energy_kJ_per_mol": 452.9, "entropy_at_298_K_J_per_mol_K": 386, "strongest_harmonic_infrared_bands_[cm⁻¹,km/mol]": [[757, 619], [784, 239], [1824, 592], [1847, 70], [3032, 73]], "atoms_Å": "Al 0.000 0.000 0.000; H -0.655 -0.649 -1.313; H -0.243 1.567 0.247; H 0.055 -0.947 1.291; C 2.912 0.408 1.680; C 2.808 0.899 0.254; N 1.960 0.068 -0.630; C 2.474 -1.302 -0.742; C 1.944 0.688 -1.962; H 3.477 1.139 2.261; H 3.436 -0.545 1.754; H 1.928 0.295 2.135; H 2.369 1.899 0.241; H 3.805 0.967 -0.201; H 2.430 -1.796 0.226; H 1.845 -1.856 -1.438; H 3.506 -1.299 -1.109; H 1.319 0.096 -2.629; H 2.960 0.752 -2.366; H 1.523 1.690 -1.886"}}, {"species": "H2O", "name": "water", "formula": "H2O", "smiles": "O", "spin": "singlet"}, {"species": "AlH2(OH)(NEtMe2)", "name": "(ethyldimethylamine)dihydrido(hydroxo)aluminium", "formula": "C4H14AlNO", "spin": "singlet", "starts_relaxed": {"by the learned potential": 48, "by DFT, until clearly higher": 3}, "in_PBE0-D3(BJ)": {"bonds_to_the_centre": [{"ligand": "H", "count": 2, "distances_Å": {"Al–H": 1.603}, "bond_order": 0.86, "relaxed_force_constant_N_per_m": 191, "ligand's_intrinsic_charge_e": -0.29}, {"ligand": "OH", "count": 1, "distances_Å": {"Al–O": 1.737}, "bond_order": 0.71, "relaxed_force_constant_N_per_m": 326, "ligand's_intrinsic_charge_e": -0.55}, {"ligand": "NEtMe2", "count": 1, "distances_Å": {"Al–N": 2.052}, "bond_order": 0.39, "relaxed_force_constant_N_per_m": 113, "ligand's_intrinsic_charge_e": 0.26}], "angles_degrees": {"H–Al–H": [119], "H–Al–N": [99, 105], "H–Al–O": [115, 117], "N–Al–O": [98]}, "centre's_charge_e": {"intrinsic": 0.85, "Bader": 2.37}, "dipole_moment_D": 4.41, "highest_filled_level_eV": -7.05, "orbital_gap_eV": 6.71, "zero_point_energy_kJ_per_mol": 471.8, "entropy_at_298_K_J_per_mol_K": 414, "strongest_harmonic_infrared_bands_[cm⁻¹,km/mol]": [[673, 265], [750, 261], [798, 154], [1826, 323], [1844, 136]], "atoms_Å": "Al 0.000 0.000 0.000; H -0.966 1.272 -0.135; H 1.043 -0.301 -1.178; O -0.718 -1.377 0.779; H -1.666 -1.468 0.814; C 1.779 2.807 0.563; C 2.346 1.474 1.001; N 1.338 0.500 1.473; C 0.606 0.995 2.645; C 2.032 -0.748 1.829; H 1.341 3.365 1.390; H 1.017 2.684 -0.207; H 2.587 3.412 0.149; H 2.855 0.999 0.161; H 3.084 1.615 1.801; H -0.084 0.219 2.973; H 0.031 1.878 2.379; H 1.299 1.236 3.458; H 1.296 -1.488 2.140; H 2.559 -1.125 0.953; H 2.750 -0.565 2.635"}}, {"species": "H2", "name": "hydrogen", "formula": "H2", "smiles": "[H][H]", "spin": "singlet"}], "run_times": ["search over shapes, conformers and spins, with the learned potential OrbMol-v2, 4 runs (2 to 21 atoms): 10 to 180 s each on 4 vCPUs (AMD EPYC, Intel Xeon).", "PBE0-D3(BJ) relaxations and vibrations, in the DFT code, 2 runs (20 to 21 atoms): 147 to 239 s each on 8 vCPUs (AMD EPYC).", "single points in four functionals, with PBE0's charges and bond orders, in the DFT code, 3 runs (20 to 23 atoms): 95 to 114 s each on 8 vCPUs (AMD EPYC).", "PBE0-D3(BJ) relaxations and vibrations, in the DFT code, 2 runs (2 to 3 atoms): 3 to 7 s each on 4 vCPUs (AMD EPYC).", "single points in four functionals, with PBE0's charges and bond orders, in the DFT code, 2 runs (2 to 3 atoms): 10 to 13 s each on 4 vCPUs (AMD EPYC).", "CCSD(T) in a triple-zeta basis, and MP2 in a quadruple-zeta one, in the DFT code, 3 runs (20 to 23 atoms): 184 to 396 s each on 16 vCPUs (AMD EPYC).", "CCSD(T) in a triple-zeta basis, and MP2 in a quadruple-zeta one, in the DFT code, 2 runs (2 to 3 atoms): 3 s each on 4 vCPUs (AMD EPYC).", "search for the saddle point, with the learned potential OrbMol-v2 (23 atoms): 620 s on 4 vCPUs (AMD EPYC).", "PBE0-D3(BJ) saddle search and vibrations, in the DFT code (23 atoms): 95 s on 8 vCPUs (AMD EPYC)."]}